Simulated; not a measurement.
{"formula": "WMo3S8", "space_group": "P-6m2", "property": "spin–orbit splittings at the band edges", "method": {"name": "r²SCAN with spin–orbit coupling", "program": "dft", "known_error": "In our tests on 11 semiconductors with no atom heavier than tellurium, r²SCAN's split-off energies were typically 5% under the measured ones (in Carrier and Wei, arXiv:cond-mat/0403409), while its gaps are usually too narrow, and its spin splittings have had only one test against measurement (Sakano et al., arXiv:1205.3005)."}, "notes": ["The bands, and so the gap, were made self-consistent with spin–orbit coupling, with no atom moved.", "Coordinates of k are in the reciprocal axes of the conventional cell."], "caution": "The crystal's structure or ground state is in some doubt; see the notes after the results.", "structure": {"cell": {"a": 3.172, "c": 24.897}, "sites": [["W", "1a", 0, 0, 0], ["Mo", "1b", 0, 0, 0.5], ["Mo", "2h", "1/3", "2/3", 0.2503], ["S", "2g", 0, 0, 0.1878], ["S", "2g", 0, 0, 0.3128], ["S", "2h", "1/3", "2/3", 0.0627], ["S", "2h", "1/3", "2/3", 0.4375]], "relaxed_in": "r²SCAN+rVV10", "starting_structure": "a calculated one from the Alexandria database"}, "values": {"r²SCAN_gap_without_the_coupling_eV": 1.02, "r²SCAN_gap_with_the_coupling_eV": 1.0, "valence_top_at": "Γ", "conduction_bottom_at": "near k = (0.18, 0.17, 0)", "valence_spin_splitting_meV": 0, "valence_spin_splitting_coefficient_α_eV_Å": "under 0.05", "conduction_spin_splitting_meV": 12}, "ground_state": {"method": "r²SCAN+rVV10", "program": "dft", "energy_above_hull_meV_per_atom": 0, "magnetic_order": "none"}, "notes_on_the_results": {"notes": ["Without the coupling, neither edge is a threefold level that lies clear of the other bands, so no split-off energy is given.", "Spins at the valence edge: the band's two branches lie within 1 meV of each other. Near Γ they have no splitting that is linear in k, or one with a coefficient under 0.05 eV Å.", "Spins at the conduction edge: the band's two branches lie 12 meV apart, with their spins along [0 0 1]. The edge is a valley away from the k-points at which time reversal makes them meet, so it has no linear coefficient.", "The remaining notes are on the crystal's structure and ground state.", "The crystal's relaxation began in space group P3m1 with 12 atoms in the primitive cell, and ended within 0.03 Å of the higher symmetry of space group P-6m2.", "At its size, the gap in r²SCAN+rVV10 is typically 20 to 40% too narrow, by our tests, and can be under half the real one."]}, "run_times": {"this_property": ["r²SCAN single point, 2 runs (12 atoms): 7 s (49 k-points) and 17 s (288 k-points) on 4 vCPUs (AMD EPYC).", "r²SCAN single point with band energies, 3 runs (12 atoms, 49 k-points): from 9 s (bands at 8 k-points) to 18 s (bands at 53 k-points) on 4 vCPUs (AMD EPYC), summing to 37 s.", "r²SCAN+SOC single point with band energies (12 atoms, 49 k-points, with a search for the band edges over many further k-points): 24 s on 16 vCPUs (AMD EPYC).", "Together these used 10 vCPU-minutes."]}}